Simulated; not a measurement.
{"material": "amorphous Y₀.₆Mg₀.₄O₁.₃ on GaN", "family": "amorphous insulators on GaN and silicon carbide", "design": {"channel": "GaN", "host": "Y", "guest": "Mg", "share": 0.4, "nitrogen": 0}, "what": "one periodic stack of partly crystallised Y₀.₆Mg₀.₄O₁.₃ and GaN(0001), with two interfaces", "formula": "Ga120Mg20Y30H18N120O74", "method": "Quenched from the melt with the learned potential PET-MAD, and partly relaxed in r²SCAN with the channel's inner planes held. The barriers use this stack's line-up, HSE06 edges for the channel, and dielectric-dependent PBE0 edges for the vibrating glass. The channel is two mirrored halves, whose backs are capped with hydrogen and face each other across a gap.", "check_against_measurements": {"summary": "Barriers for holes were compared with 18 photoemission values from three groups, mostly of simple oxides on GaN. A change of insulator within one group's values was 0.63 eV off, against 1.03 eV for predicting no change, but among the metal oxides alone it was hardly better than predicting no change. Barriers for electrons failed the same check (1.6 eV off, no better than no change), and oxynitrides, the interface's own dipole and the other properties are unchecked.", "properties": {"barrier for holes": {"bar": "missed, with an error in a change of 0.63 eV, where 0.5 was allowed and predicting no change gives 1.03", "least_change_taken_as_resolved": "0.65 eV"}}, "failed": {"barrier for electrons": "an error in a change of 1.63 eV, against a bar of 0.50 and 1.60 for predicting no change"}}, "known_limit": "Against 12 measured cases on GaN and SiC, ten of this method's conduction edges were within about 0.8 eV, as often high as low. MgO's was about 3 eV too low, and that of an oxide of Al and Ti 1.5 eV too high. So a change in the barrier for electrons between insulators was no better than predicting none.", "caveats": ["By our own rule, a cell is partly crystallised if its cations' strongest Bragg peak is over half a perfect crystal's. Glassy ones have 0.15 to 0.4 of it, and some lie between.", "The hybrid's gaps of these glasses can miss those of real films by about 2 eV either way. Silica's is 9.9 eV against a measured 8.9 (Afanas'ev and Stesmans, 2000), and MgO's barriers on GaN are 2.3 eV for holes and 0.1 for electrons, against a measured 1.2 and 2.8 (Supardan and colleagues, 2019)."], "quench_ps": 13.8, "partly_crystallised": true, "strongest_bragg_peak_of_the_cations": 0.527, "barriers_ev": {"electrons": 1.256, "holes": 1.167}, "r2scan_gap_at_one_k_point_ev": 1.947, "largest_force_left_ev_angstrom": 0.087, "structure_from_learned_potential": {"lattice_angstrom": [[9.567, 5.524, 0.0], [-9.567, 5.524, 0.0], [0.0, 0.0, 47.285]], "sites_fractional": [["Ga", 0.998, 0.503, 0.5932], ["Ga", 0.1657, 0.8381, 0.5823], ["Ga", 0.0013, 0.0041, 0.5945], ["Ga", 0.1698, 0.334, 0.5934], ["Ga", 0.3339, 0.667, 0.5951], ["Ga", 0.3363, 0.1725, 0.5934], ["Ga", 0.4995, 0.5025, 0.5938], ["Ga", 0.662, 0.8298, 0.5949], ["Ga", 0.4964, 0.9968, 0.5935], ["Ga", 0.6637, 0.3358, 0.5937], ["Ga", 0.8299, 0.6682, 0.5947], ["Ga", 0.8302, 0.1653, 0.5931], ["N", 0.1664, 0.6689, 0.5796], ["N", 0.3346, 0.0044, 0.5787], ["N", 0.1668, 0.1665, 0.5793], ["N", 0.3319, 0.5028, 0.5799], ["N", 0.4984, 0.8319, 0.5799], ["N", 0.5004, 0.3365, 0.579], ["N", 0.6672, 0.6694, 0.5796], ["N", 0.8307, 0.9981, 0.5807], ["N", 0.6636, 0.1666, 0.5803], ["N", 0.8325, 0.5026, 0.5801], ["N", 0.9963, 0.835, 0.5795], ["N", 0.9991, 0.3355, 0.5806], ["Ga", 0.1671, 0.6639, 0.5374], ["Ga", 0.337, 0.004, 0.5371], ["Ga", 0.1667, 0.1666, 0.5385], ["Ga", 0.3336, 0.5003, 0.5388], ["Ga", 0.5002, 0.8328, 0.5389], ["Ga", 0.5005, 0.3344, 0.5384], ["Ga", 0.6662, 0.667, 0.5388], ["Ga", 0.8323, 0.9991, 0.5391], ["Ga", 0.6667, 0.1672, 0.5389], ["Ga", 0.8327, 0.5002, 0.5388], ["Ga", 0.9957, 0.8333, 0.5374], ["Ga", 0.0, 0.3331, 0.5389], ["N", 0.0, 0.5, 0.5249], ["N", 0.1667, 0.8333, 0.5249], ["N", 0.0, 0.0, 0.5249], ["N", 0.1667, 0.3333, 0.5249], ["N", 0.3333, 0.6667, 0.5249], ["N", 0.3333, 0.1667, 0.5249], ["N", 0.5, 0.5, 0.5249], ["N", 0.6667, 0.8333, 0.5249], ["N", 0.5, 0.0, 0.5249], ["N", 0.6667, 0.3333, 0.5249], ["N", 0.8333, 0.6667, 0.5249], ["N", 0.8333, 0.1667, 0.5249], ["Ga", 0.0, 0.5, 0.4835], ["Ga", 0.1667, 0.8333, 0.4835], ["Ga", 0.0, 0.0, 0.4835], ["Ga", 0.1667, 0.3333, 0.4835], ["Ga", 0.3333, 0.6667, 0.4835], ["Ga", 0.3333, 0.1667, 0.4835], ["Ga", 0.5, 0.5, 0.4835], ["Ga", 0.6667, 0.8333, 0.4835], ["Ga", 0.5, 0.0, 0.4835], ["Ga", 0.6667, 0.3333, 0.4835], ["Ga", 0.8333, 0.6667, 0.4835], ["Ga", 0.8333, 0.1667, 0.4835], ["N", 0.1667, 0.6667, 0.47], ["N", 0.3333, 1.0, 0.47], ["N", 0.1667, 0.1667, 0.47], ["N", 0.3333, 0.5, 0.47], ["N", 0.5, 0.8333, 0.47], ["N", 0.5, 0.3333, 0.47], ["N", 0.6667, 0.6667, 0.47], ["N", 0.8333, 1.0, 0.47], ["N", 0.6667, 0.1667, 0.47], ["N", 0.8333, 0.5, 0.47], ["N", 0.0, 0.8333, 0.47], ["N", 1.0, 0.3333, 0.47], ["Ga", 0.1667, 0.6667, 0.4286], ["Ga", 0.3333, 1.0, 0.4286], ["Ga", 0.1667, 0.1667, 0.4286], ["Ga", 0.3333, 0.5, 0.4286], ["Ga", 0.5, 0.8333, 0.4286], ["Ga", 0.5, 0.3333, 0.4286], ["Ga", 0.6667, 0.6667, 0.4286], ["Ga", 0.8333, 1.0, 0.4286], ["Ga", 0.6667, 0.1667, 0.4286], ["Ga", 0.8333, 0.5, 0.4286], ["Ga", 0.0, 0.8333, 0.4286], ["Ga", 1.0, 0.3333, 0.4286], ["N", 0.0, 0.5, 0.4151], ["N", 0.1667, 0.8333, 0.4151], ["N", 0.0, 0.0, 0.4151], ["N", 0.1667, 0.3333, 0.4151], ["N", 0.3333, 0.6667, 0.4151], ["N", 0.3333, 0.1667, 0.4151], ["N", 0.5, 0.5, 0.4151], ["N", 0.6667, 0.8333, 0.4151], ["N", 0.5, 0.0, 0.4151], ["N", 0.6667, 0.3333, 0.4151], ["N", 0.8333, 0.6667, 0.4151], ["N", 0.8333, 0.1667, 0.4151], ["Ga", 0.0, 0.5, 0.3737], ["Ga", 0.1667, 0.8333, 0.3737], ["Ga", 0.0, 0.0, 0.3737], ["Ga", 0.1667, 0.3333, 0.3737], ["Ga", 0.3333, 0.6667, 0.3737], ["Ga", 0.3333, 0.1667, 0.3737], ["Ga", 0.5, 0.5, 0.3737], ["Ga", 0.6667, 0.8333, 0.3737], ["Ga", 0.5, 0.0, 0.3737], ["Ga", 0.6667, 0.3333, 0.3737], ["Ga", 0.8333, 0.6667, 0.3737], ["Ga", 0.8333, 0.1667, 0.3737], ["N", 0.1667, 0.6667, 0.3601], ["N", 0.3333, 1.0, 0.3601], ["N", 0.1667, 0.1667, 0.3601], ["N", 0.3333, 0.5, 0.3601], ["N", 0.5, 0.8333, 0.3601], ["N", 0.5, 0.3333, 0.3601], ["N", 0.6667, 0.6667, 0.3601], ["N", 0.8333, 1.0, 0.3601], ["N", 0.6667, 0.1667, 0.3601], ["N", 0.8333, 0.5, 0.3601], ["N", 0.0, 0.8333, 0.3601], ["N", 1.0, 0.3333, 0.3601], ["H", 0.3333, 1.0, 0.3386], ["H", 0.1667, 0.1667, 0.3386], ["H", 0.3333, 0.5, 0.3386], ["H", 0.5, 0.8333, 0.3386], ["H", 0.6667, 0.6667, 0.3386], ["H", 0.6667, 0.1667, 0.3386], ["H", 0.8333, 0.5, 0.3386], ["H", 0.0, 0.8333, 0.3386], ["H", 1.0, 0.3333, 0.3386], ["Ga", 0.0043, 0.5053, 0.0005], ["Ga", 0.1764, 0.8358, 0.0014], ["Ga", 0.0067, 0.0026, 0.0005], ["Ga", 0.1663, 0.331, 0.9998], ["Ga", 0.3308, 0.6617, 0.0016], ["Ga", 0.3392, 0.1681, 0.0011], ["Ga", 0.5051, 0.5042, 0.9991], ["Ga", 0.6752, 0.8365, 0.0001], ["Ga", 0.5078, 0.0101, 0.9986], ["Ga", 0.6752, 0.3403, 0.9989], ["Ga", 0.8395, 0.6701, 0.9984], ["Ga", 0.8368, 0.1728, 0.9984], ["N", 0.1704, 0.6677, 0.0151], ["N", 0.3415, 0.0033, 0.0144], ["N", 0.1714, 0.1683, 0.014], ["N", 0.3358, 0.4976, 0.0135], ["N", 0.5037, 0.8357, 0.0113], ["N", 0.5059, 0.3384, 0.0131], ["N", 0.6722, 0.6693, 0.013], ["N", 0.8385, 0.0054, 0.0129], ["N", 0.6723, 0.1721, 0.0131], ["N", 0.8385, 0.5061, 0.0138], ["N", 0.0055, 0.835, 0.0133], ["N", 0.0023, 0.3359, 0.0134], ["Ga", 0.1666, 0.6664, 0.0557], ["Ga", 0.3347, 0.0005, 0.0553], ["Ga", 0.1673, 0.167, 0.055], ["Ga", 0.3337, 0.499, 0.0548], ["Ga", 0.5005, 0.8342, 0.0541], ["Ga", 0.5013, 0.3343, 0.0545], ["Ga", 0.6676, 0.6667, 0.0546], ["Ga", 0.8342, 0.0013, 0.0546], ["Ga", 0.6676, 0.1676, 0.0545], ["Ga", 0.8338, 0.5009, 0.0547], ["Ga", 0.0002, 0.8331, 0.0547], ["Ga", 0.0001, 0.3335, 0.0546], ["N", 0.0, 0.5, 0.0685], ["N", 0.1667, 0.8333, 0.0685], ["N", 0.0, 0.0, 0.0685], ["N", 0.1667, 0.3333, 0.0685], ["N", 0.3333, 0.6667, 0.0685], ["N", 0.3333, 0.1667, 0.0685], ["N", 0.5, 0.5, 0.0685], ["N", 0.6667, 0.8333, 0.0685], ["N", 0.5, 0.0, 0.0685], ["N", 0.6667, 0.3333, 0.0685], ["N", 0.8333, 0.6667, 0.0685], ["N", 0.8333, 0.1667, 0.0685], ["Ga", 0.0, 0.5, 0.1099], ["Ga", 0.1667, 0.8333, 0.1099], ["Ga", 0.0, 0.0, 0.1099], ["Ga", 0.1667, 0.3333, 0.1099], ["Ga", 0.3333, 0.6667, 0.1099], ["Ga", 0.3333, 0.1667, 0.1099], ["Ga", 0.5, 0.5, 0.1099], ["Ga", 0.6667, 0.8333, 0.1099], ["Ga", 0.5, 0.0, 0.1099], ["Ga", 0.6667, 0.3333, 0.1099], ["Ga", 0.8333, 0.6667, 0.1099], ["Ga", 0.8333, 0.1667, 0.1099], ["N", 0.1667, 0.6667, 0.1234], ["N", 0.3333, 1.0, 0.1234], ["N", 0.1667, 0.1667, 0.1234], ["N", 0.3333, 0.5, 0.1234], ["N", 0.5, 0.8333, 0.1234], ["N", 0.5, 0.3333, 0.1234], ["N", 0.6667, 0.6667, 0.1234], ["N", 0.8333, 1.0, 0.1234], ["N", 0.6667, 0.1667, 0.1234], ["N", 0.8333, 0.5, 0.1234], ["N", 0.0, 0.8333, 0.1234], ["N", 1.0, 0.3333, 0.1234], ["Ga", 0.1667, 0.6667, 0.1648], ["Ga", 0.3333, 1.0, 0.1648], ["Ga", 0.1667, 0.1667, 0.1648], ["Ga", 0.3333, 0.5, 0.1648], ["Ga", 0.5, 0.8333, 0.1648], ["Ga", 0.5, 0.3333, 0.1648], ["Ga", 0.6667, 0.6667, 0.1648], ["Ga", 0.8333, 1.0, 0.1648], ["Ga", 0.6667, 0.1667, 0.1648], ["Ga", 0.8333, 0.5, 0.1648], ["Ga", 0.0, 0.8333, 0.1648], ["Ga", 1.0, 0.3333, 0.1648], ["N", 0.0, 0.5, 0.1783], ["N", 0.1667, 0.8333, 0.1783], ["N", 0.0, 0.0, 0.1783], ["N", 0.1667, 0.3333, 0.1783], ["N", 0.3333, 0.6667, 0.1783], ["N", 0.3333, 0.1667, 0.1783], ["N", 0.5, 0.5, 0.1783], ["N", 0.6667, 0.8333, 0.1783], ["N", 0.5, 0.0, 0.1783], ["N", 0.6667, 0.3333, 0.1783], ["N", 0.8333, 0.6667, 0.1783], ["N", 0.8333, 0.1667, 0.1783], ["Ga", 0.0, 0.5, 0.2197], ["Ga", 0.1667, 0.8333, 0.2197], ["Ga", 0.0, 0.0, 0.2197], ["Ga", 0.1667, 0.3333, 0.2197], ["Ga", 0.3333, 0.6667, 0.2197], ["Ga", 0.3333, 0.1667, 0.2197], ["Ga", 0.5, 0.5, 0.2197], ["Ga", 0.6667, 0.8333, 0.2197], ["Ga", 0.5, 0.0, 0.2197], ["Ga", 0.6667, 0.3333, 0.2197], ["Ga", 0.8333, 0.6667, 0.2197], ["Ga", 0.8333, 0.1667, 0.2197], ["N", 0.1667, 0.6667, 0.2332], ["N", 0.3333, 1.0, 0.2332], ["N", 0.1667, 0.1667, 0.2332], ["N", 0.3333, 0.5, 0.2332], ["N", 0.5, 0.8333, 0.2332], ["N", 0.5, 0.3333, 0.2332], ["N", 0.6667, 0.6667, 0.2332], ["N", 0.8333, 1.0, 0.2332], ["N", 0.6667, 0.1667, 0.2332], ["N", 0.8333, 0.5, 0.2332], ["N", 0.0, 0.8333, 0.2332], ["N", 1.0, 0.3333, 0.2332], ["H", 0.3333, 1.0, 0.2548], ["H", 0.1667, 0.1667, 0.2548], ["H", 0.3333, 0.5, 0.2548], ["H", 0.5, 0.8333, 0.2548], ["H", 0.6667, 0.6667, 0.2548], ["H", 0.6667, 0.1667, 0.2548], ["H", 0.8333, 0.5, 0.2548], ["H", 0.0, 0.8333, 0.2548], ["H", 1.0, 0.3333, 0.2548], ["Mg", 0.3426, 0.999, 0.9394], ["O", 0.0059, 0.1769, 0.6835], ["O", 0.5206, 0.7065, 0.91], ["O", 0.321, 0.3302, 0.9175], ["O", 0.7851, 0.8346, 0.6945], ["Y", 0.1734, 0.9819, 0.7705], ["O", 0.0238, 0.6755, 0.914], ["Y", 0.645, 0.3405, 0.873], ["O", 0.1835, 0.7018, 0.8595], ["O", 0.6641, 0.3391, 0.6327], ["Y", 0.6714, 0.9224, 0.7246], ["Mg", 0.3983, 0.7473, 0.7578], ["O", 0.8329, 0.6574, 0.7508], ["Y", 0.5084, 0.3261, 0.9364], ["Y", 0.2409, 0.3734, 0.8795], ["O", 0.1549, 0.3182, 0.9606], ["Mg", 0.0904, 0.1398, 0.7183], ["O", 0.3154, 0.6837, 0.6331], ["O", 0.1455, 0.1661, 0.8612], ["O", 0.36, 0.1489, 0.7447], ["O", 0.6824, 0.1759, 0.8045], ["O", 0.143, 0.0054, 0.6954], ["O", 0.3461, 0.3334, 0.6873], ["O", 0.4787, 0.9449, 0.741], ["O", 0.6381, 0.978, 0.6807], ["O", 0.5882, 0.7739, 0.7584], ["O", 0.8333, 0.6766, 0.6333], ["Y", 0.1891, 0.1618, 0.6593], ["Y", 0.88, 0.3047, 0.8281], ["Mg", 0.1704, 0.67, 0.9403], ["Y", 0.2851, 0.8334, 0.8215], ["O", 0.5344, 0.1883, 0.9075], ["O", 0.3662, 0.5506, 0.8518], ["Mg", 0.8536, 0.5131, 0.9386], ["Y", 0.2992, 0.1591, 0.8325], ["O", 0.3799, 0.4591, 0.7972], ["Mg", 0.2277, 0.4904, 0.8173], ["O", 0.8505, 0.6833, 0.9586], ["O", 0.0754, 0.3904, 0.8528], ["Y", 0.1509, 0.8673, 0.8856], ["O", 0.8459, 0.1759, 0.9588], ["Mg", 0.6583, 0.6519, 0.6527], ["O", 0.1668, 0.3075, 0.7424], ["Y", 0.9516, 0.8102, 0.7144], ["O", 0.1816, 0.4974, 0.9113], ["Mg", 0.4978, 0.5136, 0.8312], ["O", 0.0052, 0.0008, 0.633], ["O", 0.6766, 0.3062, 0.7416], ["Y", 0.832, 0.5152, 0.6608], ["Mg", 0.1865, 0.1603, 0.9418], ["O", 0.1434, 0.8058, 0.7391], ["Y", 0.884, 0.6893, 0.8341], ["O", 0.8276, 0.034, 0.9066], ["Y", 0.5353, 0.3468, 0.7148], ["Y", 0.3379, 0.9921, 0.7097], ["O", 0.487, 0.1719, 0.6854], ["Y", 0.9694, 0.1357, 0.781], ["O", 0.5074, 0.5182, 0.9591], ["O", 0.3406, 0.8375, 0.9136], ["O", 0.2976, 0.605, 0.7282], ["O", 0.3168, 0.6416, 0.9622], ["Mg", 0.1621, 0.4734, 0.7589], ["Y", 0.5441, 0.1268, 0.7696], ["O", 0.3504, 0.18, 0.6316], ["O", 0.5191, 0.0205, 0.9588], ["Y", 0.0052, 0.3327, 0.6538], ["Mg", 0.8565, 0.0138, 0.9466], ["O", 0.0365, 0.3588, 0.7918], ["Mg", 0.0363, 0.8428, 0.9456], ["O", 0.0578, 0.7852, 0.8023], ["O", 0.0214, 0.6723, 0.6848], ["O", 0.1742, 0.9971, 0.92], ["O", 0.2421, 0.6511, 0.7874], ["Y", 0.6756, 0.6674, 0.9303], ["Mg", 0.6491, 0.0379, 0.8345], ["O", 0.1639, 0.3185, 0.6317], ["O", 0.827, 0.1613, 0.6327], ["Y", 0.7124, 0.1568, 0.917], ["O", 0.6869, 0.6286, 0.8157], ["Mg", 0.4806, 0.8307, 0.6546], ["O", 0.6468, 0.8155, 0.6347], ["O", 0.0118, 0.5244, 0.6328], ["O", 0.7248, 0.1853, 0.8651], ["O", 0.0115, 0.5147, 0.9618], ["Y", 0.6305, 0.1512, 0.6576], ["Mg", 0.009, 0.3559, 0.9434], ["Y", 0.8527, 0.3026, 0.7252], ["O", 0.0119, 0.0017, 0.9611], ["O", 0.8714, 0.3667, 0.9138], ["O", 0.5073, 0.5072, 0.6314], ["O", 0.8199, 0.1135, 0.7454], ["Mg", 0.3166, 0.4797, 0.9414], ["O", 0.4753, 0.9789, 0.6316], ["Mg", 0.3163, 0.3133, 0.7681], ["O", 0.9448, 0.8439, 0.866], ["Y", 0.0243, 0.5145, 0.883], ["Y", 0.6258, 0.6146, 0.7706], ["O", 0.3564, 0.0311, 0.7971], ["Y", 0.3928, 0.7341, 0.8768], ["Y", 0.002, 0.6343, 0.7675], ["O", 0.6816, 0.4971, 0.9083], ["O", 0.4821, 0.8649, 0.8402], ["O", 0.6908, 0.362, 0.9608], ["Y", 0.1726, 0.7488, 0.6489], ["O", 0.1932, 0.8346, 0.963], ["O", 0.8309, 0.3279, 0.6805], ["Y", 0.8298, 0.9795, 0.6594], ["O", 0.1733, 0.1525, 0.7935], ["O", 0.3436, 0.1597, 0.9624], ["Mg", 0.1679, 0.6659, 0.7125], ["O", 0.4705, 0.4557, 0.7428], ["Y", 0.927, 0.0326, 0.866], ["Mg", 0.3273, 0.4521, 0.7163], ["O", 0.6891, 0.844, 0.9601], ["O", 0.8556, 0.4852, 0.848], ["O", 0.6489, 0.5012, 0.6802], ["O", 0.2833, 0.9835, 0.8519], ["O", 0.0235, 0.5013, 0.7367], ["O", 0.9994, 0.9883, 0.747], ["O", 0.3103, 0.8108, 0.6833], ["Mg", 0.4932, 0.3522, 0.6527], ["O", 0.4788, 0.3449, 0.8493], ["Y", 0.4879, 0.8205, 0.9442], ["O", 0.8561, 0.076, 0.8248]]}, "structure_after_r2scan": {"lattice_angstrom": [[9.567, 5.524, 0.0], [-9.567, 5.524, 0.0], [0.0, 0.0, 47.285]], "sites_fractional": [["Ga", 0.9951, 0.4984, 0.5938], ["Ga", 0.1641, 0.835, 0.5826], ["Ga", 0.9979, 0.9999, 0.5945], ["Ga", 0.1667, 0.3305, 0.594], ["Ga", 0.3304, 0.6639, 0.5952], ["Ga", 0.3334, 0.1691, 0.593], ["Ga", 0.4966, 0.4997, 0.5941], ["Ga", 0.6589, 0.8262, 0.595], ["Ga", 0.4946, 0.9937, 0.5935], ["Ga", 0.6626, 0.3318, 0.5934], ["Ga", 0.8267, 0.6641, 0.5952], ["Ga", 0.8282, 0.1621, 0.5938], ["N", 0.1627, 0.6649, 0.5797], ["N", 0.3329, 0.0015, 0.5788], ["N", 0.1639, 0.1635, 0.5794], ["N", 0.3291, 0.4994, 0.5802], ["N", 0.4957, 0.8286, 0.5798], ["N", 0.4989, 0.3341, 0.5791], ["N", 0.6647, 0.6661, 0.5798], ["N", 0.8281, 0.9952, 0.5808], ["N", 0.6623, 0.1635, 0.5803], ["N", 0.8307, 0.4997, 0.5803], ["N", 0.994, 0.831, 0.5798], ["N", 0.9967, 0.3319, 0.5808], ["Ga", 0.1667, 0.6633, 0.5376], ["Ga", 0.3368, 0.0036, 0.5372], ["Ga", 0.1663, 0.1666, 0.5387], ["Ga", 0.3332, 0.4997, 0.5391], ["Ga", 0.5, 0.8324, 0.539], ["Ga", 0.5005, 0.3344, 0.5386], ["Ga", 0.666, 0.6666, 0.539], ["Ga", 0.8318, 0.9989, 0.5393], ["Ga", 0.6666, 0.1667, 0.5389], ["Ga", 0.8327, 0.5001, 0.539], ["Ga", 0.9954, 0.833, 0.5377], ["Ga", 0.9997, 0.3326, 0.5392], ["N", 0.0, 0.5, 0.5249], ["N", 0.1667, 0.8333, 0.5249], ["N", 0.0, 0.0, 0.5249], ["N", 0.1667, 0.3333, 0.5249], ["N", 0.3333, 0.6667, 0.5249], ["N", 0.3333, 0.1667, 0.5249], ["N", 0.5, 0.5, 0.5249], ["N", 0.6667, 0.8333, 0.5249], ["N", 0.5, 0.0, 0.5249], ["N", 0.6667, 0.3333, 0.5249], ["N", 0.8333, 0.6667, 0.5249], ["N", 0.8333, 0.1667, 0.5249], ["Ga", 0.0, 0.5, 0.4835], ["Ga", 0.1667, 0.8333, 0.4835], ["Ga", 0.0, 0.0, 0.4835], ["Ga", 0.1667, 0.3333, 0.4835], ["Ga", 0.3333, 0.6667, 0.4835], ["Ga", 0.3333, 0.1667, 0.4835], ["Ga", 0.5, 0.5, 0.4835], ["Ga", 0.6667, 0.8333, 0.4835], ["Ga", 0.5, 0.0, 0.4835], ["Ga", 0.6667, 0.3333, 0.4835], ["Ga", 0.8333, 0.6667, 0.4835], ["Ga", 0.8333, 0.1667, 0.4835], ["N", 0.1667, 0.6667, 0.47], ["N", 0.3333, 1.0, 0.47], ["N", 0.1667, 0.1667, 0.47], ["N", 0.3333, 0.5, 0.47], ["N", 0.5, 0.8333, 0.47], ["N", 0.5, 0.3333, 0.47], ["N", 0.6667, 0.6667, 0.47], ["N", 0.8333, 1.0, 0.47], ["N", 0.6667, 0.1667, 0.47], ["N", 0.8333, 0.5, 0.47], ["N", 0.0, 0.8333, 0.47], ["N", 1.0, 0.3333, 0.47], ["Ga", 0.1667, 0.6667, 0.4286], ["Ga", 0.3333, 1.0, 0.4286], ["Ga", 0.1667, 0.1667, 0.4286], ["Ga", 0.3333, 0.5, 0.4286], ["Ga", 0.5, 0.8333, 0.4286], ["Ga", 0.5, 0.3333, 0.4286], ["Ga", 0.6667, 0.6667, 0.4286], ["Ga", 0.8333, 1.0, 0.4286], ["Ga", 0.6667, 0.1667, 0.4286], ["Ga", 0.8333, 0.5, 0.4286], ["Ga", 0.0, 0.8333, 0.4286], ["Ga", 1.0, 0.3333, 0.4286], ["N", 0.0, 0.5, 0.4151], ["N", 0.1667, 0.8333, 0.4151], ["N", 0.0, 0.0, 0.4151], ["N", 0.1667, 0.3333, 0.4151], ["N", 0.3333, 0.6667, 0.4151], ["N", 0.3333, 0.1667, 0.4151], ["N", 0.5, 0.5, 0.4151], ["N", 0.6667, 0.8333, 0.4151], ["N", 0.5, 0.0, 0.4151], ["N", 0.6667, 0.3333, 0.4151], ["N", 0.8333, 0.6667, 0.4151], ["N", 0.8333, 0.1667, 0.4151], ["Ga", 0.0, 0.5, 0.3737], ["Ga", 0.1667, 0.8333, 0.3737], ["Ga", 0.0, 0.0, 0.3737], ["Ga", 0.1667, 0.3333, 0.3737], ["Ga", 0.3333, 0.6667, 0.3737], ["Ga", 0.3333, 0.1667, 0.3737], ["Ga", 0.5, 0.5, 0.3737], ["Ga", 0.6667, 0.8333, 0.3737], ["Ga", 0.5, 0.0, 0.3737], ["Ga", 0.6667, 0.3333, 0.3737], ["Ga", 0.8333, 0.6667, 0.3737], ["Ga", 0.8333, 0.1667, 0.3737], ["N", 0.1667, 0.6667, 0.3601], ["N", 0.3333, 1.0, 0.3601], ["N", 0.1667, 0.1667, 0.3601], ["N", 0.3333, 0.5, 0.3601], ["N", 0.5, 0.8333, 0.3601], ["N", 0.5, 0.3333, 0.3601], ["N", 0.6667, 0.6667, 0.3601], ["N", 0.8333, 1.0, 0.3601], ["N", 0.6667, 0.1667, 0.3601], ["N", 0.8333, 0.5, 0.3601], ["N", 0.0, 0.8333, 0.3601], ["N", 1.0, 0.3333, 0.3601], ["H", 0.3333, 1.0, 0.3386], ["H", 0.1667, 0.1667, 0.3386], ["H", 0.3333, 0.5, 0.3386], ["H", 0.5, 0.8333, 0.3386], ["H", 0.6667, 0.6667, 0.3386], ["H", 0.6667, 0.1667, 0.3386], ["H", 0.8333, 0.5, 0.3386], ["H", 0.0, 0.8333, 0.3386], ["H", 1.0, 0.3333, 0.3386], ["Ga", 0.0031, 0.5047, 0.0007], ["Ga", 0.1751, 0.8351, 0.0016], ["Ga", 0.005, 0.0017, 0.0006], ["Ga", 0.1649, 0.3303, 0.0], ["Ga", 0.3293, 0.6608, 0.0016], ["Ga", 0.3375, 0.1669, 0.0013], ["Ga", 0.5034, 0.5034, 0.9992], ["Ga", 0.6732, 0.8354, 0.0002], ["Ga", 0.5065, 0.0092, 0.9986], ["Ga", 0.6736, 0.3393, 0.9992], ["Ga", 0.8374, 0.6691, 0.9987], ["Ga", 0.8358, 0.1722, 0.9987], ["N", 0.1694, 0.6672, 0.0152], ["N", 0.3405, 0.0027, 0.0144], ["N", 0.17, 0.1674, 0.014], ["N", 0.3347, 0.4969, 0.0136], ["N", 0.5023, 0.8348, 0.0116], ["N", 0.5044, 0.3376, 0.0131], ["N", 0.6705, 0.6684, 0.0131], ["N", 0.8371, 0.0044, 0.013], ["N", 0.6711, 0.1713, 0.0132], ["N", 0.8372, 0.5054, 0.0139], ["N", 0.0041, 0.8343, 0.0134], ["N", 0.0013, 0.3354, 0.0136], ["Ga", 0.1665, 0.6664, 0.0556], ["Ga", 0.3347, 0.0004, 0.0552], ["Ga", 0.1671, 0.1669, 0.055], ["Ga", 0.3335, 0.4989, 0.0548], ["Ga", 0.5003, 0.8342, 0.0541], ["Ga", 0.5011, 0.3343, 0.0544], ["Ga", 0.6674, 0.6665, 0.0545], ["Ga", 0.834, 0.0012, 0.0545], ["Ga", 0.6673, 0.1675, 0.0544], ["Ga", 0.8337, 0.5009, 0.0547], ["Ga", 0.0, 0.8329, 0.0546], ["Ga", 0.9999, 0.3334, 0.0547], ["N", 0.0, 0.5, 0.0685], ["N", 0.1667, 0.8333, 0.0685], ["N", 0.0, 0.0, 0.0685], ["N", 0.1667, 0.3333, 0.0685], ["N", 0.3333, 0.6667, 0.0685], ["N", 0.3333, 0.1667, 0.0685], ["N", 0.5, 0.5, 0.0685], ["N", 0.6667, 0.8333, 0.0685], ["N", 0.5, 0.0, 0.0685], ["N", 0.6667, 0.3333, 0.0685], ["N", 0.8333, 0.6667, 0.0685], ["N", 0.8333, 0.1667, 0.0685], ["Ga", 0.0, 0.5, 0.1099], ["Ga", 0.1667, 0.8333, 0.1099], ["Ga", 0.0, 0.0, 0.1099], ["Ga", 0.1667, 0.3333, 0.1099], ["Ga", 0.3333, 0.6667, 0.1099], ["Ga", 0.3333, 0.1667, 0.1099], ["Ga", 0.5, 0.5, 0.1099], ["Ga", 0.6667, 0.8333, 0.1099], ["Ga", 0.5, 0.0, 0.1099], ["Ga", 0.6667, 0.3333, 0.1099], ["Ga", 0.8333, 0.6667, 0.1099], ["Ga", 0.8333, 0.1667, 0.1099], ["N", 0.1667, 0.6667, 0.1234], ["N", 0.3333, 1.0, 0.1234], ["N", 0.1667, 0.1667, 0.1234], ["N", 0.3333, 0.5, 0.1234], ["N", 0.5, 0.8333, 0.1234], ["N", 0.5, 0.3333, 0.1234], ["N", 0.6667, 0.6667, 0.1234], ["N", 0.8333, 1.0, 0.1234], ["N", 0.6667, 0.1667, 0.1234], ["N", 0.8333, 0.5, 0.1234], ["N", 0.0, 0.8333, 0.1234], ["N", 1.0, 0.3333, 0.1234], ["Ga", 0.1667, 0.6667, 0.1648], ["Ga", 0.3333, 1.0, 0.1648], ["Ga", 0.1667, 0.1667, 0.1648], ["Ga", 0.3333, 0.5, 0.1648], ["Ga", 0.5, 0.8333, 0.1648], ["Ga", 0.5, 0.3333, 0.1648], ["Ga", 0.6667, 0.6667, 0.1648], ["Ga", 0.8333, 1.0, 0.1648], ["Ga", 0.6667, 0.1667, 0.1648], ["Ga", 0.8333, 0.5, 0.1648], ["Ga", 0.0, 0.8333, 0.1648], ["Ga", 1.0, 0.3333, 0.1648], ["N", 0.0, 0.5, 0.1783], ["N", 0.1667, 0.8333, 0.1783], ["N", 0.0, 0.0, 0.1783], ["N", 0.1667, 0.3333, 0.1783], ["N", 0.3333, 0.6667, 0.1783], ["N", 0.3333, 0.1667, 0.1783], ["N", 0.5, 0.5, 0.1783], ["N", 0.6667, 0.8333, 0.1783], ["N", 0.5, 0.0, 0.1783], ["N", 0.6667, 0.3333, 0.1783], ["N", 0.8333, 0.6667, 0.1783], ["N", 0.8333, 0.1667, 0.1783], ["Ga", 0.0, 0.5, 0.2197], ["Ga", 0.1667, 0.8333, 0.2197], ["Ga", 0.0, 0.0, 0.2197], ["Ga", 0.1667, 0.3333, 0.2197], ["Ga", 0.3333, 0.6667, 0.2197], ["Ga", 0.3333, 0.1667, 0.2197], ["Ga", 0.5, 0.5, 0.2197], ["Ga", 0.6667, 0.8333, 0.2197], ["Ga", 0.5, 0.0, 0.2197], ["Ga", 0.6667, 0.3333, 0.2197], ["Ga", 0.8333, 0.6667, 0.2197], ["Ga", 0.8333, 0.1667, 0.2197], ["N", 0.1667, 0.6667, 0.2332], ["N", 0.3333, 1.0, 0.2332], ["N", 0.1667, 0.1667, 0.2332], ["N", 0.3333, 0.5, 0.2332], ["N", 0.5, 0.8333, 0.2332], ["N", 0.5, 0.3333, 0.2332], ["N", 0.6667, 0.6667, 0.2332], ["N", 0.8333, 1.0, 0.2332], ["N", 0.6667, 0.1667, 0.2332], ["N", 0.8333, 0.5, 0.2332], ["N", 0.0, 0.8333, 0.2332], ["N", 1.0, 0.3333, 0.2332], ["H", 0.3333, 1.0, 0.2548], ["H", 0.1667, 0.1667, 0.2548], ["H", 0.3333, 0.5, 0.2548], ["H", 0.5, 0.8333, 0.2548], ["H", 0.6667, 0.6667, 0.2548], ["H", 0.6667, 0.1667, 0.2548], ["H", 0.8333, 0.5, 0.2548], ["H", 0.0, 0.8333, 0.2548], ["H", 1.0, 0.3333, 0.2548], ["Mg", 0.3391, 0.9968, 0.9389], ["O", 0.9947, 0.1607, 0.6835], ["O", 0.5151, 0.7025, 0.9098], ["O", 0.3154, 0.3269, 0.9179], ["O", 0.7675, 0.8131, 0.693], ["Y", 0.161, 0.975, 0.7706], ["O", 0.0177, 0.6734, 0.9145], ["Y", 0.6323, 0.3334, 0.873], ["O", 0.1739, 0.6983, 0.8601], ["O", 0.6609, 0.3304, 0.6324], ["Y", 0.6611, 0.9148, 0.7251], ["Mg", 0.3863, 0.7386, 0.7584], ["O", 0.8264, 0.6571, 0.7512], ["Y", 0.5035, 0.3249, 0.9366], ["Y", 0.2339, 0.3668, 0.8797], ["O", 0.1521, 0.3165, 0.961], ["Mg", 0.109, 0.146, 0.7171], ["O", 0.3085, 0.6801, 0.6329], ["O", 0.1337, 0.1576, 0.8621], ["O", 0.3437, 0.1358, 0.7441], ["O", 0.6654, 0.1759, 0.8058], ["O", 0.1351, 0.9877, 0.6933], ["O", 0.3012, 0.3014, 0.6934], ["O", 0.4674, 0.9348, 0.7411], ["O", 0.6292, 0.9689, 0.6811], ["O", 0.576, 0.7629, 0.7581], ["O", 0.8254, 0.6666, 0.6339], ["Y", 0.1803, 0.1496, 0.6588], ["Y", 0.8685, 0.2994, 0.8285], ["Mg", 0.1669, 0.6686, 0.9401], ["Y", 0.2733, 0.8283, 0.8218], ["O", 0.527, 0.1837, 0.9083], ["O", 0.3561, 0.5463, 0.8526], ["Mg", 0.8499, 0.5108, 0.9389], ["Y", 0.2859, 0.1521, 0.8328], ["O", 0.3618, 0.4512, 0.7984], ["Mg", 0.2134, 0.4835, 0.8185], ["O", 0.8455, 0.6806, 0.9589], ["O", 0.0648, 0.3835, 0.8533], ["Y", 0.1375, 0.8632, 0.8853], ["O", 0.8439, 0.1743, 0.9592], ["Mg", 0.6515, 0.6463, 0.6542], ["O", 0.1495, 0.2991, 0.7451], ["Y", 0.9434, 0.8063, 0.7143], ["O", 0.175, 0.4933, 0.9115], ["Mg", 0.4848, 0.5069, 0.8313], ["O", 0.9973, 0.9919, 0.6329], ["O", 0.6569, 0.2983, 0.7418], ["Y", 0.823, 0.5054, 0.6616], ["Mg", 0.1821, 0.1566, 0.9419], ["O", 0.1329, 0.7986, 0.7392], ["Y", 0.8705, 0.682, 0.8346], ["O", 0.8187, 0.0292, 0.9069], ["Y", 0.511, 0.3303, 0.7147], ["Y", 0.3274, 0.9794, 0.7096], ["O", 0.4745, 0.1611, 0.6846], ["Y", 0.9614, 0.1351, 0.7797], ["O", 0.5043, 0.5168, 0.9593], ["O", 0.3351, 0.8328, 0.9141], ["O", 0.2813, 0.5959, 0.7293], ["O", 0.3146, 0.6405, 0.9624], ["Mg", 0.1461, 0.4679, 0.7604], ["Y", 0.5321, 0.1178, 0.77], ["O", 0.345, 0.1744, 0.6312], ["O", 0.5163, 0.0179, 0.959], ["Y", 0.0, 0.3242, 0.6557], ["Mg", 0.8525, 0.0116, 0.9467], ["O", 0.0219, 0.354, 0.7927], ["Mg", 0.0326, 0.8388, 0.9458], ["O", 0.0449, 0.7805, 0.8031], ["O", 0.01, 0.661, 0.6853], ["O", 0.169, 0.9929, 0.9201], ["O", 0.2262, 0.6463, 0.7878], ["Y", 0.6714, 0.6652, 0.9301], ["Mg", 0.6363, 0.0355, 0.835], ["O", 0.1554, 0.3104, 0.6322], ["O", 0.8224, 0.1559, 0.6334], ["Y", 0.7071, 0.1559, 0.9177], ["O", 0.6744, 0.6167, 0.8154], ["Mg", 0.4736, 0.824, 0.6543], ["O", 0.6397, 0.8088, 0.6345], ["O", 0.0037, 0.515, 0.6335], ["O", 0.7152, 0.181, 0.8662], ["O", 0.0092, 0.5135, 0.9622], ["Y", 0.6258, 0.1432, 0.6584], ["Mg", 0.0066, 0.3551, 0.9435], ["Y", 0.8346, 0.2959, 0.7265], ["O", 0.0079, 0.9989, 0.9613], ["O", 0.8677, 0.3642, 0.9146], ["O", 0.5017, 0.5002, 0.6319], ["O", 0.7967, 0.1065, 0.7471], ["Mg", 0.312, 0.4776, 0.9412], ["O", 0.4748, 0.976, 0.6316], ["Mg", 0.3021, 0.3069, 0.7698], ["O", 0.9305, 0.8384, 0.8661], ["Y", 0.0156, 0.5096, 0.8831], ["Y", 0.6184, 0.6067, 0.7703], ["O", 0.3441, 0.0252, 0.7971], ["Y", 0.3836, 0.7293, 0.8769], ["Y", 0.9926, 0.6305, 0.7683], ["O", 0.6739, 0.4926, 0.9083], ["O", 0.4703, 0.8605, 0.8403], ["O", 0.6863, 0.36, 0.9611], ["Y", 0.1611, 0.7391, 0.6497], ["O", 0.1903, 0.8329, 0.9633], ["O", 0.8233, 0.319, 0.6813], ["Y", 0.8224, 0.9711, 0.6599], ["O", 0.1592, 0.1431, 0.7941], ["O", 0.3394, 0.1574, 0.9627], ["Mg", 0.1526, 0.6552, 0.7131], ["O", 0.4573, 0.4453, 0.744], ["Y", 0.9139, 0.0285, 0.8657], ["Mg", 0.3102, 0.4432, 0.7195], ["O", 0.6852, 0.8411, 0.9603], ["O", 0.8447, 0.4799, 0.8492], ["O", 0.631, 0.4817, 0.6799], ["O", 0.2743, 0.9795, 0.8522], ["O", 0.007, 0.4926, 0.7378], ["O", 0.9948, 0.9879, 0.7449], ["O", 0.2992, 0.7975, 0.6836], ["Mg", 0.498, 0.342, 0.6497], ["O", 0.4634, 0.3389, 0.8504], ["Y", 0.4843, 0.8184, 0.9437], ["O", 0.8443, 0.0743, 0.8247]]}, "definitions": "The barrier for holes is the channel's valence edge less the insulator's, and that for electrons is the insulator's conduction edge less the channel's. By our own rule, the glass's valence edge passes over one filled level for every 20 anions, which in oxides usually puts it 0.2 to 0.7 eV under the highest, and with nitrogen can put it further. Its conduction edge passes over up to as many empty levels that are spread over fewer than ten atoms.", "run_times": ["r²SCAN and HSE06 on the channel's crystal (4 atoms): 11 s on 16 vCPUs (Intel Xeon).", "melt, quench and vibrations of the glass with PET-MAD, 6 runs (108 atoms): 1,832 to 1,926 s each on 4 vCPUs (AMD EPYC).", "r²SCAN relaxation of the glass in the DFT code, 6 runs (108 atoms): 109 to 269 s each on 16 vCPUs (AMD EPYC, Intel Xeon).", "levels of the glass in the DFT code, once with HSE06 and twice with dielectric-dependent PBE0, 6 runs (108 atoms): 342 to 834 s each on 16 vCPUs (AMD EPYC, Intel Xeon).", "melt and quench of the insulator on the channel with PET-MAD, 10 runs (292 atoms): 548 to 1,705 s each on 16 vCPUs (AMD EPYC, Intel Xeon).", "r²SCAN relaxation of the stack in the DFT code, 10 runs (382 atoms): 461 to 1,445 s each on 16 vCPUs (Intel Xeon)."]}